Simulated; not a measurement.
{"formula": "CsTlHgS2", "space_group": "P2/c", "property": "electric field gradients and quadrupole couplings", "method": {"name": "r²SCAN+rVV10", "program": "dft", "known_error": "These runs use's own PAW data, which differ from the ground state's."}, "notes": ["The gradients are for atoms at rest. Vzz is the tensor's principal value of largest size. A coupling is the size of eQVzz/h, for the isotope's tabulated quadrupole moment Q (Stone, IAEA, INDC(NDS)-0833, 2021).", "Spin–orbit coupling is left out, which can move the gradients at and beside Tl and Hg. In our tests it moved some heavy elements' by next to nothing, and Bi's in Bi₂Se₃ by over half.", "We haven't compared a gradient at Tl and Hg with measurement, so the known error doesn't cover it.", "The remaining notes are on the crystal's structure and ground state.", "The gap in r²SCAN+rVV10 is typically 20 to 30% too narrow, by our tests."], "caution": "The crystal's structure or ground state is in some doubt; see the notes after the results.", "structure": {"cell": {"a": 7.537, "b": 6.141, "c": 6.955, "beta": 100.96}, "sites": [["Cs", "2e", 0, 0.2377, 0.25], ["Tl", "2f", 0.5, 0.0345, 0.25], ["Hg", "2b", 0.5, 0.5, 0], ["S", "4g", 0.2568, 0.286, 0.8357]], "relaxed_in": "r²SCAN+rVV10", "starting_structure": "a calculated one from the Alexandria database"}, "values": {"sites": {"Cs": {"Vzz_1e21_V_per_m2": 4.46, "asymmetry": 0.7, "isotope": "133Cs", "quadrupole_coupling_size_MHz": 0.37, "highest_NQR_line_MHz": 0.075}, "Tl": {"Vzz_1e21_V_per_m2": 30.4, "asymmetry": 0.45}, "Hg": {"Vzz_1e21_V_per_m2": -68.9, "asymmetry": 0.07, "Vzz_axis": "towards a neighbouring S", "isotope": "201Hg", "quadrupole_coupling_size_MHz": 645, "highest_NQR_line_MHz": 323}, "S": {"Vzz_1e21_V_per_m2": 13.5, "asymmetry": 0.34, "isotope": "33S", "quadrupole_coupling_size_MHz": 22.6, "highest_NQR_line_MHz": 11.5}}}, "ground_state": {"method": "r²SCAN+rVV10", "program": "dft", "energy_above_hull_meV_per_atom": 55, "magnetic_order": "none"}, "notes_on_the_results": {"notes": ["Among the atoms of Hg, Vzz lies along 2 different directions.", "The remaining notes are on the crystal's structure and ground state.", "The crystal's relaxation moved far from the starting structure."]}, "run_times": {"this_property": ["r²SCAN+rVV10 single point with electric field gradients (10 atoms, 120 k-points): 20 s on 4 vCPUs (Intel Xeon)."]}}